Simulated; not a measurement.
{"formula": "LaS", "space_group": "Fm-3m", "property": "the optical frequencies, with the atoms that move in each", "method": {"name": "lattice dynamics at Γ, starting from the crystal as relaxed in BLYP", "program": "our DFT code", "run_in": "BLYP", "as_run": ["Our DFT code calculated the vibrations at Γ by perturbation theory in BLYP, for the relaxed crystal."], "in_general": "The harmonic frequencies at the zone centre of the primitive cell are calculated in the ground state's own method and magnetic order, for a metal or an insulator. They leave out the longitudinal shift, anharmonicity and the rest of the zone, so they can't show that a crystal is stable. Against 15 or more crystals' measurements, r²SCAN's and HSE06's highest frequency was typically 2 or 3% off, more if soft. Our DFT code gives the force constants, or VASP the forces on displaced atoms, from which our own scripts take them. The scripts impose the crystal's symmetry and the acoustic sum rule, and find the modes."}, "notes": ["Our DFT code calculated the vibrations at Γ by perturbation theory in BLYP, for the relaxed crystal."], "structure": {"cell": {"a": 5.991}, "sites": [["La", "4a", 0, 0, 0], ["S", "4b", 0.5, 0.5, 0.5]], "relaxed_in": "BLYP", "starting_structure": "a measured one from the Crystallography Open Database"}, "values": {"lowest_optical_vibration_at_Γ_in_cm⁻¹": 232, "highest_vibration_at_Γ_without_the_longitudinal_shift_in_cm⁻¹": 232}, "notes_on_the_results": {"notes": ["Optical vibrations at Γ in cm⁻¹: 232 (×3). Its kinetic energy is 81% S and 19% La.", "Each element's frequency in cm⁻¹, if one of its atoms moved in every primitive cell, all in step, with the other atoms held, as a root mean square over sites and directions: La 101 and S 209. The root mean square of all the frequencies at Γ, with the three acoustic ones as zero, is 164 cm⁻¹."]}, "run_times": {"this_calculation": ["Our DFT code, BLYP DFPT Γ-point phonons with their ground state (2 atoms, 16×16×16 k-mesh): 18 s on 4 vCPUs (Intel Xeon)."]}}